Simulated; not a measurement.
{"formula": "CaIn2Te4", "space_group": "I4/m", "property": "electric field gradients and quadrupole couplings", "method": {"name": "r²SCAN+rVV10", "program": "dft", "known_error": "In our tests on 74 crystals, 83 quadrupole couplings of various elements lay typically 10% from the measured ones, and within 25% four times in five, though small ones can be far off."}, "notes": ["The gradients are for atoms at rest. Vzz is the tensor's principal value of largest size. A coupling is the size of eQVzz/h, for the isotope's tabulated quadrupole moment Q (Stone, IAEA, INDC(NDS)-0833, 2021).", "Spin–orbit coupling is left out, which can move the gradients at and beside In and Te. In our tests it moved some heavy elements' by next to nothing, and Bi's in Bi₂Se₃ by over half.", "The remaining notes are on the crystal's structure and ground state.", "The gap in r²SCAN+rVV10 is typically 20 to 30% too narrow, by our tests.", "With spin–orbit coupling a gap in r²SCAN+rVV10 is usually too narrow, so it needn't be nearer the real one than the gap without."], "values": {"sites": {"Ca": {"Vzz_1e21_V_per_m2": 6.7, "asymmetry": 0.0, "isotope": "43Ca", "quadrupole_coupling_size_MHz": 6.61, "highest_NQR_line_MHz": 1.42}, "In": {"Vzz_1e21_V_per_m2": -2.11, "asymmetry": 0.0, "Vzz_axis": "along c", "isotope": "115In", "quadrupole_coupling_size_MHz": 39.4, "highest_NQR_line_MHz": 6.56}, "Te": {"Vzz_1e21_V_per_m2": -33.8, "asymmetry": 0.27}}}, "structure": {"cell": {"a": 8.396, "c": 7.19}, "sites": [["Ca", "2a", 0, 0, 0], ["In", "4d", 0, 0.5, 0.25], ["Te", "8h", 0.1898, 0.3246, 0]], "relaxed_in": "r²SCAN+rVV10", "starting_structure": "a calculated one from the Alexandria database"}, "ground_state": {"method": "r²SCAN+rVV10", "program": "dft", "energy_above_hull_meV_per_atom": 92, "magnetic_order": "none"}, "notes_on_the_results": {"notes": ["By Löwdin's projections, In's p orbital along the axis of Vzz holds 0.56 electrons, and the two across it 0.59 each on average. These counts move charge from anions to cations, so they compare only between sites with like neighbours, and to about 0.03 electron. In our tests an imbalance of under 0.2 electron followed the gradient poorly.", "The remaining notes are on the crystal's structure and ground state.", "Another structure of this formula, one built by analogy with a form of SrIn₂Te₄, in space group Cccm, lies 59 meV per atom below the crystal."]}, "run_times": {"this_property": ["r²SCAN+rVV10 single point with electric field gradients (7 atoms, 192 k-points): 26 s on 4 vCPUs (Intel Xeon).", "r²SCAN+rVV10 single point (7 atoms, 192 k-points): 45 s on 4 vCPUs (Intel Xeon).", "Together these used 4.7 vCPU-minutes."]}}